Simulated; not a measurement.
{"formula": "YSiBO5", "space_group": "P3_1", "property": "piezoelectric response", "method": {"name": "r²SCAN, from the Berry phases and stresses of strained cells, the Born charges and the vibrations at Γ, at 0 K", "program": "dft", "known_error": "In our tests of r²SCAN on three crystals like wurtzite, d₃₃ was 2 to 20% from the measured one, and a soft crystal's coefficients, or those whose electrons' and atoms' parts largely cancel, can be much further off."}, "notes": ["The coefficients are the independent ones of one domain, in Voigt's notation, with x along a and y in the plane of a and b. e is for a held strain, and d for a free crystal. Both change sign in the inverted crystal.", "The remaining notes are on the crystal's structure and ground state.", "The gap in r²SCAN is typically 20 to 30% too narrow, by our tests."], "caution": "The crystal's structure or ground state is in some doubt; see the notes after the results.", "values": {"largest_longitudinal_e_C_per_m2": 0.33, "largest_longitudinal_d_pC_per_N": 1.7, "largest_shear_d_pC_per_N": 3.4, "size_of_hydrostatic_d_pC_per_N": 1.4, "largest_longitudinal_g_mV_m_per_N": 20.0, "largest_thickness_coupling_k2_percent": 0.4, "largest_shear_thickness_coupling_k2_percent": 0.8, "largest_clamped_film_e31f_C_per_m2": 0.48, "largest_harvesting_figure_GPa": 2.3, "e_C_per_m2": {"e11": 0.28, "e14": 0.03, "e15": 0.03, "e22": -0.06, "e31": -0.37, "e33": 0.08}, "d_pC_per_N": {"d11": 1.6, "d14": 0.3, "d15": 0.5, "d22": -0.3, "d31": -1.4, "d33": 1.3}, "elastic_constants_GPa": {"C11": 280, "C12": 107, "C13": 116, "C33": 296, "C44": 82.9, "C14": -1.4, "C15": -2.5}}, "structure": {"cell": {"a": 6.661, "c": 6.535}, "sites": [["Y", "3a", 0.0011, 0.4217, 0], ["Si", "3a", 0.001, 0.4265, 0.4972], ["B", "3a", 0.1183, 0.1005, 0.3655], ["O", "3a", 0.0749, 0.0149, 0.5719], ["O", "3a", 0.1424, 0.3376, 0.3482], ["O", "3a", 0.1501, 0.613, 0.67], ["O", "3a", 0.359, 0.1615, 0.3066], ["O", "3a", 0.5189, 0.3803, 0.6622]], "relaxed_in": "r²SCAN", "starting_structure": "a guess, made by putting other elements into another crystal's structure, and relaxing or resizing it with learned potentials"}, "ground_state": {"method": "r²SCAN", "program": "dft", "energy_above_hull_meV_per_atom": 18, "magnetic_order": "none"}, "notes_on_the_results": {"notes": ["The longitudinal e is largest in size along (x, y, z) = (0.43, 0.87, 0.26), at −0.33 C/m². Of that, +0.23 comes from the electrons with the atoms held, and −0.56 from the atoms' shifts.", "A plate's most nearly longitudinal thickness vibration has a coupling k² of up to 0.4%, with the plate's normal along (x, y, z) = (0.43, 0.87, 0.23). Along it, the static permittivity with the cell held is 9.9, and the stiffness against stretching is 283 GPa. A shear thickness vibration's k² is up to 0.8%, with the normal along (x, y, z) = (0.06, 0.87, 0.49). Its motion is along (x, y, z) = (0.82, 0.23, −0.53), with an e of 0.26 C/m² in size and a stiffness at zero field of 83.8 GPa. The static permittivity along that normal is 10.9.", "In a film that its substrate holds in the plane, the transverse coefficient e₃₁,f, which is the charge on its faces for a stretch in the plane, is up to 0.48 C/m² in size, with the film's normal along (x, y, z) = (−0.37, 0.54, 0.76). With that normal, e₃₁,f is −0.48 C/m² for a stretch along (x, y, z) = (0.84, 0.54, 0.03), against −0.05 for one across that. Of the −0.48, +0.20 comes from the electrons with the atoms held, and −0.68 from the atoms' shifts, to which the vibration at 87 cm⁻¹ (56% O and 34% Y, by kinetic energy) gives −0.37. The harvesting figure e₃₁,f²/ε is up to 2.3 GPa, with the normal along (x, y, z) = (−0.52, 0.76, 0.38), where e₃₁,f is 0.46 C/m² in size and the film's relative permittivity is 10.4.", "In size, the largest longitudinal d is 1.7 pC/N, along (x, y, z) = (0.44, 0.89, 0.14). The largest voltage coefficient g of a plate with electrodes on its faces, which is d over the free crystal's permittivity, both along its normal, is 20.0 mV m/N, along (x, y, z) = (0.44, 0.89, 0.11). The largest shear coefficient of any cut is 3.4 pC/N in size, with the field along (x, y, z) = (−0.06, 1.00, 0.06), and the shear in a plane that contains the field. The hydrostatic coefficient, which is the polarisation that an equal pressure on all sides gives, is 1.4 pC/N in size. For a field along the polar axis, in whichever sense gives the larger result, the least of the three principal strain coefficients is −1.3 pC/N.", "The remaining notes are on the crystal's structure and ground state.", "Learned potentials relaxed some other structures of this formula and put them higher, and DFT didn't calculate them, so one may still be lower."]}, "run_times": {"this_property": ["r²SCAN DFPT Γ-point phonons, permittivity and Born charges with their ground state (24 atoms, 4×4×4 k-mesh, further k-points of its own for the field's response): 42 s on 16 vCPUs (AMD EPYC).", "r²SCAN single point with Berry-phase polarisation (24 atoms, 4×4×4 k-mesh): 21 s on 4 vCPUs (Intel Xeon).", "r²SCAN single point with Berry-phase polarisation, 4 runs (24 atoms, 4×4×4 k-mesh): 6 to 10 s each on 16 vCPUs, summing to 32 s.", "Together these used 21 vCPU-minutes."]}}